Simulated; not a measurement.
{"formula": "Y2Co3Si5", "space_group": "C2/c", "property": "surface energy and work function", "of": {"face": "(1 1 0)", "terminations": ["Si, with 2 Co at 0.44 Å beneath it as cut", "Y, with Si at 0.62 Å beneath it as cut"]}, "method": {"name": "r²SCAN on a slab", "program": "dft", "known_error": "In our r²SCAN tests on four faces of Fe and Ni, work functions were 0.25 to 1.0 eV too low, and Fe's mean surface energy matched measurement; other magnets' are untested."}, "notes": ["The surface stress is rough: in our test on one face of a metal, it went from 0.8 to 1.9 N/m with the mesh and the thickness.", "The moments are sizes, for each element's outermost atoms, however deep those lie. Each is within a sphere whose radius is about 0.4 of its atom's shortest bond, so a change in that bond at the face changes the value by that alone.", "The cut breaks 19.8 Y–Si (2.84 to 3.09 Å), 12.4 Co–Si (2.29 to 2.69 Å), 9.9 Y–Co (3.02 to 3.17 Å) and 4.9 Si–Si (2.47 to 2.50 Å) bonds per nm², for the two new faces together.", "The slab's two sides differ, so its energy and stress are their means, and any pair of numbers is in the order of the terminations.", "The slab is bare and stoichiometric. A learned potential (PET-OMat) chose its cut and starting positions, from which r²SCAN relaxed it, with its middle held. A reconstruction may have been missed, and no other thickness was tried.", "The remaining notes are on the crystal's structure and ground state.", "r²SCAN can give a metal moments that are too large, or that the real one lacks, and can choose the wrong order."], "caution": "Some of these results are doubtful; see the notes after them.", "structure": {"cell": {"a": 10.7, "b": 11.362, "c": 5.488, "beta": 118.67}, "sites": [["Y", "8f", 0.2344, 0.135, 0.2364], ["Co", "4e", 0, 0.5045, 0.25], ["Co", "8f", 0.0996, 0.1374, 0.6273], ["Si", "4e", 0, 0.0118, 0.25], ["Si", "4e", 0, 0.2676, 0.25], ["Si", "4e", 0, 0.7163, 0.25], ["Si", "8f", 0.1608, 0.4001, 0.1632]], "relaxed_in": "r²SCAN", "starting_structure": "a calculated one from the Materials Project", "slab": {"atoms": 80, "thickness_A": 14.5, "surface_cell": {"a": 5.49, "b": 14.74, "gamma": 88.6}}}, "values": {"mean_surface_energy_J_per_m2": 1.92, "work_function_eV": [4.63, 3.38], "mean_tensile_surface_stress_averaged_over_directions_N_per_m": 1.1, "outer_atoms_move_out_from_slab_middle_A": [{"Si": -0.01}, {"Y": -0.15}], "moment_within_spheres_of_topmost_atoms_μB": [{"Co": 0.9}, {"Co": 0.03}], "their_moment_within_spheres_in_the_crystal_μB": [{"Co": 0.64}, {"Co": 0.11}]}, "ground_state": {"method": "r²SCAN", "program": "dft", "energy_above_hull_meV_per_atom": 0, "magnetic_order": "antiferromagnetic", "kind_of_order_is_decided_in_this_method": false}, "notes_on_the_results": {"notes": ["The slab was started in the crystal's magnetic order, and no other was tried, but the spins of some Co atoms near a face turned over.", "Another cut of this face gives 1.96 J/m², as the mean of its two sides.", "The remaining notes are on the crystal's structure and ground state.", "The magnetic order is undecided, since the lowest states are too close to rank with confidence."]}, "run_times": {"this_property": ["The learned potential PET-OMat, first guess at the structure, which DFT may not use (40 atoms): 7 s on 4 vCPUs (AMD EPYC).", "The learned potential PET-OMat, screening and relaxations of candidate slabs, 5 runs: from 9 s (at most 96 atoms) to 3.4 min (at most 150 atoms, 8 faces) on 16 vCPUs (Intel Xeon), summing to 9.0 min.", "r²SCAN relaxation in a fixed cell, 5 runs (spin-polarised, cell with vacuum): from 2.8 min (40 atoms, 28 k-points, 5 steps) to 18 min (80 atoms, 21 k-points, 8 steps) on 16 vCPUs (Intel Xeon), summing to 49 min.", "r²SCAN single point, 7 runs (spin-polarised): from 3.1 min (40 atoms, 360 k-points) to 13 min (80 atoms, 40 k-points, cell with vacuum) on 16 vCPUs (Intel Xeon), summing to 53 min.", "Together these used 30 vCPU-hours.", "These runs were for 4 cuts of its faces together."]}}